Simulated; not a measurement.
{"step": "SiCl3* → SiCl2* + Cl*", "face": "tetragonal MoSi₂(112)", "about": "Part of a network of reactions for the thermal atomic layer deposition of MoSi2 on itself. The slab was cut from the crystal at rev-vdW-DF2's lattice (a = 3.215, c = 7.867 Å), and is 8.3 Å thick, with its lowest 57% of atoms held and Si outermost. In rev-vdW-DF2 it had the lowest surface energy of 19 endings of 9 low-index faces that aren't polar, each in its smallest cell, at chemical potentials midway between those of the film's equilibria with its two neighbouring solids. In rev-vdW-DF2's tests of this slab with Cl, CO and an adatom, a finer k-mesh than the energies' moved an energy of adsorption by up to 0.02 eV (1.8%), a wider cell (where the site was the same) by 0.03 eV (2.3%), and more held layers by 0.09 eV (7.4%), where the percentages are of those energies' mean size. Its outer atoms shift off their symmetric places, in patterns that lie within 0.02 eV a cell of one another. The film is taken to be this form of the crystal, though it may grow in another, or be amorphous.", "method": "Plane-wave PAW DFT in our DFT code. rev-vdW-DF2 made the structures and vibrations, from starts that learned potentials proposed, and r²SCAN+rVV10, optB88-vdW and RPBE are single points on those structures. optB88-vdW is close kin to rev-vdW-DF2, so their agreement shows little, and RPBE has no dispersion, so it binds large fragments too weakly. A star marks what is adsorbed. Each fragment is alone in its cell on a clean face, where a film that grows is crowded and rough. Energies are electronic, with no zero-point energy unless they say so. The slab is Mo24Si60, with its lowest 48 atoms held, in a cell of 1.24 nm² by 25 Å, with a dipole correction. Its k-mesh is 2×2 shifted for structures and 3×3 for energies, which are extrapolated from a Gaussian smearing of 0.2 eV. Each energy had a search for lower electronic states. rev-vdW-DF2's also tested for a magnet, and the other methods have spin only where it found one. Wavenumbers are with the slab held still, so by the reduced mass the stretch of a bond to one of its atoms is too low, by up to about half where that atom is much the lighter. Reactants and products are each at their lowest found, and apart, from runs that aren't among those timed here. Atoms count as bonded within 1.22 times the sum of their covalent radii plus 0.1 Å, and hollows of different stacking aren't told apart.", "search": "The learned potential PET-MAD began 18 scans and 40 guesses with the bonds half made, and refined the lowest, which it also tried at 24 other places. Another learned potential climbed from 32 copies of the lowest tops. DFT tried 2 of the lowest paths, and a lower one may exist. Moves between sites and conformers are taken to be faster than the step. One calculator jumped between all these structures, which is the likely cause of any warning on its trajectory's energy.", "known_errors": ["Against 15 barriers of small molecules on Ru, Rh, Ir and NiAl, derived from measurements (three are those of functionals that match molecular beams, one of them RPBE), the mean absolute error was 0.41 eV (46% of the mean size) in rev-vdW-DF2, 0.50 (55%) in r²SCAN+rVV10, 0.35 (39%) in optB88-vdW and 0.16 (18%) in RPBE. On average rev-vdW-DF2 put the 7 from the gas 0.56 eV (77%) too low, the 5 splittings on the surface 0.29 eV (31%) too low and the 3 recombinations 0.28 eV (22%) too high. In rev-vdW-DF2, 29 differences between them of over 0.2 eV (0.87 on average) were 58% off, and 86% had the right sign. So rev-vdW-DF2 missed our pass mark (0.2 eV and 25%, with differences under 50% off and 85% right in sign). RPBE met it. Trends between faces are barely tested. No measured case had a halogen, a precursor or a large ligand, or was on Mo or a silicide.", "A random 162 steps were searched again on PET-MAD alone, about three times as hard and from another seed. In rev-vdW-DF2 its top was over 0.1 eV lower (about 14% of a typical barrier) in 24, and that much higher in 11. Only 10 of the lower ones were converged saddles that lead to the products, and those were at most 0.5 eV lower.", "As a test of the program alone, VASP made r²SCAN+rVV10 single points on the same structures for 1099 steps of smaller fragments without spin. Its barriers differed from our DFT code's by a mean 0.004 eV (0.6% of their mean size), and by at most 0.03."], "outcome": "The top is a saddle that was converged on DFT's forces, with a negative curvature along its mode. DFT relaxations from its two sides gave the structures before and after it. Those could stop at 0.05 eV/Å, so either may be a shelf and no true minimum.", "top_above_the_reactants_eV": {"rev-vdW-DF2": 0.23, "r²SCAN+rVV10": 0.3, "optB88-vdW": 0.34, "RPBE": 0.61, "range": "0.38 eV, 103% of their mean size (0.11 eV without RPBE)"}, "reaction_energy_eV": {"rev-vdW-DF2": -0.32, "r²SCAN+rVV10": -0.35, "optB88-vdW": -0.26, "RPBE": -0.12, "range": "0.23 eV, 88% of their mean size (0.09 eV without RPBE)", "signs": "agree"}, "rates": {"about": "By transition-state theory, at kT/h over the highest in free energy of the top and the two sides, with no tunnelling, diffusion or count of equivalent paths. Where two fragments meet, a constant is per site, and is to be multiplied by both coverages. The adsorbate's atoms vibrate harmonically on a rigid slab, with imaginary modes and those under 50 cm⁻¹ raised to that, which understates the entropy of what is loosely bound.", "°C": [200, 300, 400], "forward": {"rev-vdW-DF2_zero_point_change_to_the_top_eV": -0.02, "rev-vdW-DF2_prefactor_over_the_top_at_300_°C_per_s": "1.9e+12", "log10_rate_constant_per_s": {"rev-vdW-DF2": [10.1, 10.5, 10.8], "r²SCAN+rVV10": [9.3, 9.8, 10.2], "optB88-vdW": [8.8, 9.5, 9.9], "RPBE": [6.0, 7.1, 7.9], "range": [4.1, 3.4, 2.9], "range_without_RPBE": [1.3, 1.0, 0.9]}}, "backward": {"rev-vdW-DF2_zero_point_change_to_the_top_eV": -0.01, "rev-vdW-DF2_prefactor_over_the_top_at_300_°C_per_s": "2.0e+12", "log10_rate_constant_per_s": {"rev-vdW-DF2": [6.5, 7.6, 8.3], "r²SCAN+rVV10": [5.4, 6.7, 7.5], "optB88-vdW": [6.0, 7.1, 7.9], "RPBE": [4.6, 5.9, 6.9], "range": [1.9, 1.7, 1.4], "range_without_RPBE": [1.1, 0.9, 0.8]}}}, "in_rev-vdW-DF2": {"apart": {"SiCl3*": "Si to 1 Si", "Cl*": "Cl to 1 Si", "SiCl2*": "Si to 1 Mo and 1 Si"}, "along_the_path": {"before": {"eV_against_the_top_on_the_structures_mesh": -0.02, "parting_Cl1–Si2_Å": 2.32, "bonded": "Cl to 1 Si; Si to 1 Mo and 1 Si"}, "top": {"eV_against_the_top_on_the_structures_mesh": 0.0, "parting_Cl1–Si2_Å": 2.62, "bonded": "Cl to 1 Si; Si to 1 Mo and 2 Si"}, "after": {"eV_against_the_top_on_the_structures_mesh": -0.14, "parting_Cl1–Si2_Å": 3.41, "bonded": "Cl to 1 Si (×2); Si to 1 Mo and 2 Si"}}, "at_the_top": {"bonds_to_the_slab_Å": {"Cl1–Si(s)": [2.21], "Si2–Mo(s)": [2.43], "Si2–Si(s)": [2.72, 2.83]}, "own_bonds_Å": {"Cl1–Si2": 2.62, "Si2–Cl3": 2.12, "Si2–Cl4": 2.08}, "bader_charge_e": -0.68, "bader_charges_e": {"Cl1": -0.69, "Si2": 1.43, "Cl3": -0.7, "Cl4": -0.72}, "work_function_eV": {"clean": 4.58, "with_it": 4.73}, "d_band_centre_of_the_bonded_atoms_when_clean_eV": -0.28, "largest_move_of_a_slab_atom_Å": 0.41, "wavenumbers_cm-1": "24i 50 59 67 125 139 142 181 236 278 459 501", "structure_Å": "Cl1 0.00 0.00 2.24; Si2 0.65 2.36 1.31; Cl3 2.23 2.78 2.66; Cl4 -0.95 3.14 2.40; Si(s) -0.26 0.00 0.04; Mo(s) 1.04 1.91 -1.05; Si(s) 0.23 4.36 -0.49"}}, "run_times": ["a search for a fragment's poses with the learned potential PET-MAD (88 atoms): 511 s on 16 vCPUs (AMD EPYC).", "a search for a step's saddles with the learned potential PET-MAD (88 atoms): 1,002 s on 16 vCPUs (AMD EPYC).", "rev-vdW-DF2 search for a saddle and its ends in our DFT code, with the learned potential PET-MAD choosing the steps (88 atoms): 383 s on 16 vCPUs (AMD EPYC).", "rev-vdW-DF2 relaxation of a slab in our DFT code (84 atoms): 23 s on 16 vCPUs (AMD EPYC).", "rev-vdW-DF2 single point on a slab in our DFT code, with a search for lower electronic states, 3 runs (84 to 88 atoms): 16 to 225 s each on 16 vCPUs (AMD EPYC).", "r²SCAN+rVV10 single point on a slab in our DFT code, with a search for lower electronic states, 2 runs (84 to 88 atoms): 92 to 151 s each on 16 vCPUs (AMD EPYC).", "optB88-vdW single point on a slab in our DFT code, with a search for lower electronic states, 2 runs (84 to 88 atoms): 29 to 46 s each on 16 vCPUs (AMD EPYC).", "RPBE single point on a slab in our DFT code, with a search for lower electronic states, 2 runs (84 to 88 atoms): 40 to 41 s each on 16 vCPUs (AMD EPYC).", "searches for saddles and their ends with a learned potential, and not DFT (88 atoms): 18 s on one shared H100.", "rev-vdW-DF2 force constants of an adsorbate by finite differences in our DFT code (88 atoms): 347 s on 16 vCPUs (AMD EPYC)."]}